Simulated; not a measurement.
{"property": "core-level binding energies and their shifts (XPS)", "surface": "bare C54-TiSi₂(001)", "species": "SiCl2 (silicon dichloride), after a reaction on the surface. It is split into Si (bonded to the surface's Si and Ti) and 2 × Cl (bonded to the surface's Ti). Within the adsorbate 2 Si–Cl bonds opened.", "structure_from": "r²SCAN+rVV10 in our DFT code relaxed it, after a search with a learned potential. That search was for the whole adsorbate and met this product on the way, so other products may lie lower, and the barrier to it wasn't calculated. In that functional it lies at -4.70 eV from the clean slab and the free adsorbate.", "series": ["Core levels of the products of the adsorption of SiCl2 on bare silicides and aluminides, changing the compound"], "slab": "The slab was cut from the bulk crystal, with 4 atomic layers. The lowest 2 are held at the bulk's places. Here its cell has 32 Ti, 65 Si and 2 Cl in all, on 1.57 nm², which makes 0.64 of the added species per nm². This four-layer slab takes a slight (2×1) distortion, which is calculated and not a measured one. The clean face is metastable, as a rearranged form of a slab of 96 atoms lies about 1.1 eV lower in r²SCAN+rVV10.", "definition": "A binding energy is the energy that takes one electron out of that atom's core shell, with the other electrons relaxed and the nuclei held, as in the main line of an X-ray photoelectron spectrum (XPS). It counts from the Fermi level. For a shift from a gas, the clean face's work function is added. A shift is this line less the other, so that a positive one is a higher binding energy. Its initial-state part is the change in the depth of the shell's Kohn–Sham level without a hole, and its final-state part is the rest, which is negative where the hole is better screened. Satellites, multiplets and vibrations are left out.", "method": "Plane-wave PAW DFT in VASP 6.6.1, in r²SCAN, RPBE and PBEsol, all on that one structure, with a cutoff of 450 eV, real-space projectors, Gaussian smearing of 0.15 eV, a Γ-centred 3×3 mesh, and the Coulomb kernel cut off across the vacuum. The PAW files are Ti_sv, Si_GW and Cl_GW. Each energy is the difference of two self-consistent total energies, with and without the hole (ΔSCF). The hole is spherical and has no spin, and the rest of the core is frozen. The runs have no spin. The electron goes to the Fermi level. Our own classical correction, for a charge and its mirror image with the calculated dipole, takes out the repulsion of the hole's periodic images. Charges are Bader's, from critic2, and count the hole's own. They're only a rough guide to a shift, since a hole makes its atom's basin swell, and the border between two atoms of one element moves easily. So a species' gain of Bader electrons overstates what the hole draws from the slab, most of all where its atom is bonded to the surface. A bond here is a distance within about 0.4 Å of the sum of two covalent radii.", "scale": "The calculation gives only differences, so each functional is made to match one measured line of each element, which no shift depends on: Si 2p3/2 at 107.1 eV in SiH4 gas (our estimate from the 107.3 eV that Ozaki et al., 2016 give for Si 2p, which we take for the doublet's centre); Cl 2p3/2 at 207.39 eV in HCl gas (as given by Beach, 1985); Ti 2p3/2 at 453.8 eV from the Fermi level in titanium (as given by the X-Ray Data Booklet).", "known_errors": "Our lab check was on faces of metals, clean and with atoms or small molecules. r²SCAN missed 19 measured shifts of the substrate's own top atoms by 0.07 eV on average, or 20% of their mean size (RPBE by 0.06 eV and PBEsol by 0.06 eV), and by 0.1 at most, and had the right sign in 15 of the 15 of 0.2 eV or more. It missed 34 binding energies by 0.20 eV on average, or 0.05% (RPBE by 0.26 eV and PBEsol by 0.27 eV), and by 0.7 at most. In a change of those from one species or surface to another it missed by 0.29 eV, or 23% of the changes' mean size. That met our own marks. It had no case like this one, with such a species on this sort of substrate, so these values' errors may be larger. The scale of Ti is set in a metallic crystal, and carries over to other materials less well. On such scales r²SCAN's binding energies of gases were off from measurements by -0.1 to +0.1 eV for Sn, -1.2 to -0.3 eV for Ti, -1.1 to -0.3 eV for Cr, +0.3 to +0.4 eV for Fe and +0.2 to +0.9 eV for Co (at most 0.3%), and no other element was tested. A distance between such a line and another element's has that error too, and shifts between like compounds should be surer. On the molecules by which we chose the PAW files, r²SCAN's shifts differed on average from those of all-electron PySCF, whose whole core relaxes, by 0.18 eV for Si (7%; 6 molecules; 0.11 eV in the final-state part alone), 0.09 eV for Cl (3%; 7 molecules; 0.03 eV in the final-state part alone) and 0.09 eV for Ti (3%; 3 molecules; 0.10 eV in the final-state part alone). In tests on Al, Cu or Ru, a line moved by 0.02 eV on average and 0.07 at most with the holes twice as far apart, at the same coverage (6 holes, in PBEsol); by 0.01 eV on average and 0.02 at most with a finer k-mesh (6 holes, in PBEsol); by 0.04 eV on average and 0.14 at most with a cutoff of 600 eV and exact projectors (6 holes, in r²SCAN). At the top of a tall species the holes' distance moved one by 0.11 eV. No thicker slab of a metal was tested. No shift of a surface species from a free molecule was checked against measurements, and such a one also has the error of the face's vacuum level. The lines are for this coverage, and include the field of the species in the other cells. In three PBEsol tests outside metals, a quarter of the coverage moved a line by 0.14 to 0.37 eV, or 14 to 27% of the species' change to the vacuum level. A line also depends on its structure: bonds 0.02 Å shorter moved one molecule's Hf 4f by 0.22 eV.", "substrate": {"about": "Its own lines are of a hole in a supercell of 108 atoms of the bulk crystal, at the slab's calculated lattice. The scales' crystals have lattices of their own, so even a pure metal's line can differ a little from the one that sets its scale.", "binding_energy_eV": {"Ti 2p3/2": {"r²SCAN": 453.35, "RPBE": 453.39, "PBEsol": 453.36}, "Si 2p3/2": {"r²SCAN": 98.97, "RPBE": 99.08, "PBEsol": 99.16}}, "clean_face's_work_function_eV": {"r²SCAN": 3.76, "RPBE": 3.66, "PBEsol": 3.84}, "work_function_with_the_species_in_r²SCAN_eV": 4.65}, "lines": [{"line": "Si 2p3/2", "atom": "Si1", "which_is": "Si, bonded to 2 Si and 2 Ti of the surface", "atoms_like_it_with_itself": 1, "bond_lengths_ang": {"surface Si": [2.3, 2.3], "surface Ti": [2.83, 2.87]}, "height_over_the_clean_face's_outermost_heavy_atom_ang": 1.7, "binding_energy_eV": {"r²SCAN": 98.22, "RPBE": 98.34, "PBEsol": 98.52}, "shifts": [{"from": "the substrate's own line", "eV": {"r²SCAN": -0.75, "RPBE": -0.74, "PBEsol": -0.63}, "initial-state_part_in_r²SCAN_eV": -0.72, "final-state_part_in_r²SCAN_eV": -0.03}, {"from": "free SiCl2's Si bonded to 2 Cl", "eV": {"r²SCAN": -7.25, "RPBE": -7.07, "PBEsol": -6.86}, "initial-state_part_in_r²SCAN_eV": -3.28, "final-state_part_in_r²SCAN_eV": -3.97}], "in_r²SCAN": {"bader_charge_without_and_with_the_hole_e": [-0.05, -1.23], "species'_gain_of_bader_electrons_with_the_hole": 2.19, "correction_for_the_hole's_images_already_included_eV": 0.0}}, {"line": "Cl 2p3/2", "atom": "Cl2", "which_is": "Cl, bonded to Ti of the surface", "atoms_like_it_with_itself": 2, "bond_lengths_ang": {"surface Ti": [2.26]}, "height_over_the_clean_face's_outermost_heavy_atom_ang": 2.4, "binding_energy_eV": {"r²SCAN": 197.96, "RPBE": 197.99, "PBEsol": 198.04}, "shifts": [{"from": "free SiCl2's Cl bonded to Si", "eV": {"r²SCAN": -4.41, "RPBE": -4.4, "PBEsol": -4.26}, "initial-state_part_in_r²SCAN_eV": -1.75, "final-state_part_in_r²SCAN_eV": -2.66}], "in_r²SCAN": {"bader_charge_without_and_with_the_hole_e": [-0.63, -0.01], "species'_gain_of_bader_electrons_with_the_hole": 0.44, "correction_for_the_hole's_images_already_included_eV": -0.02}}, {"line": "Ti 2p3/2", "atom": "Ti3", "which_is": "surface Ti bonded to 8 Si, and to Si of the species", "atoms_like_it_with_itself": 2, "bond_lengths_ang": {"Si": "2.54 to 2.93", "species Si": [2.87]}, "height_over_the_clean_face's_outermost_heavy_atom_ang": 0.0, "binding_energy_eV": {"r²SCAN": 453.9, "RPBE": 453.89, "PBEsol": 453.86}, "shifts": [{"from": "the substrate's own line", "eV": {"r²SCAN": 0.55, "RPBE": 0.5, "PBEsol": 0.5}, "initial-state_part_in_r²SCAN_eV": 0.88, "final-state_part_in_r²SCAN_eV": -0.33}], "in_r²SCAN": {"bader_charge_without_and_with_the_hole_e": [1.27, 0.87], "correction_for_the_hole's_images_already_included_eV": 0.0}}, {"line": "Si 2p3/2", "atom": "Si4", "which_is": "surface Si bonded to 2 Si and 4 Ti, and to Si of the species", "atoms_like_it_with_itself": 2, "bond_lengths_ang": {"Si": [2.49, 2.59], "Ti": [2.54, 2.67, 2.7, 2.79], "species Si": [2.3]}, "height_over_the_clean_face's_outermost_heavy_atom_ang": -0.1, "binding_energy_eV": {"r²SCAN": 99.06, "RPBE": 99.14, "PBEsol": 99.24}, "shifts": [{"from": "the substrate's own line", "eV": {"r²SCAN": 0.08, "RPBE": 0.06, "PBEsol": 0.08}, "initial-state_part_in_r²SCAN_eV": 0.13, "final-state_part_in_r²SCAN_eV": -0.05}], "in_r²SCAN": {"bader_charge_without_and_with_the_hole_e": [-0.63, -1.26], "range_of_the_like_atoms'_initial-state_shifts_from_this_one_eV": [0.0, 0.06], "correction_for_the_hole's_images_already_included_eV": 0.0}}, {"line": "Ti 2p3/2", "atom": "Ti5", "which_is": "surface Ti bonded to 8 Si, and to Cl of the species", "atoms_like_it_with_itself": 2, "bond_lengths_ang": {"Si": "2.65 to 2.82", "species Cl": [2.26]}, "height_over_the_clean_face's_outermost_heavy_atom_ang": 0.1, "binding_energy_eV": {"r²SCAN": 454.23, "RPBE": 454.2, "PBEsol": 454.17}, "shifts": [{"from": "the substrate's own line", "eV": {"r²SCAN": 0.88, "RPBE": 0.81, "PBEsol": 0.81}, "initial-state_part_in_r²SCAN_eV": 1.11, "final-state_part_in_r²SCAN_eV": -0.23}], "in_r²SCAN": {"bader_charge_without_and_with_the_hole_e": [1.39, 0.99], "range_of_the_like_atoms'_initial-state_shifts_from_this_one_eV": [0.0, 0.11], "correction_for_the_hole's_images_already_included_eV": 0.0}}], "agreement_of_the_functionals": {"shifts_whose_sign_they_agree_on": 5, "shifts_whose_sign_they_disagree_on": 0, "other_shifts_within_0.1_eV_of_zero_in_one_or_more": 1, "their_mean_span": "0.13 eV, or 6% of the shifts' mean size"}, "clean_face's_top_atoms'_binding_energies_in_r²SCAN_eV": ["Si bonded to 2 Si and 4 Ti, 0.1 Å deep: 99.04", "Ti bonded to 8 Si, 0.1 Å deep: 453.74", "Ti bonded to 10 Si, 2.2 Å deep: 453.35", "Ti bonded to 10 Si, 2.1 Å deep: 453.68", "Si bonded to 2 Si and 5 Ti, 2.2 Å deep: 99.11"], "structure": {"about": "In Å, with z along the outward normal. The atoms with lines are numbered, and the rest of the species and the slab's nearest atoms follow.", "cell_ang": [[12.547, 0.0, 0.0], [-1.763, 12.492, 0.0], [0.0, 0.0, 19.0]], "atoms": ["Si1 0.00 0.00 0.00", "Cl2 -2.96 5.53 0.68", "Ti3 -0.46 -2.28 -1.68", "Si4 -1.48 0.19 -1.75", "Ti5 -4.11 0.77 -1.59", "Cl -4.24 0.69 0.67", "Ti -3.12 5.43 -1.57", "Si 1.52 -0.32 -1.69", "Si -0.93 -1.04 -3.85", "Ti -1.78 1.55 -3.87", "Si -3.19 -1.76 -1.79", "Si 0.39 -4.72 -1.79", "Si -0.02 -3.61 -3.88", "Si -4.49 2.08 -3.86", "Si -3.58 -0.53 -3.87", "Si -4.90 3.33 -1.78", "Ti 0.43 2.22 -1.70", "Si -2.18 -4.50 -1.77", "Si -2.31 2.92 -1.80", "Si -5.73 -1.53 -1.82", "Si -6.81 1.51 -1.82", "Si 2.41 -2.88 -1.76", "Ti -6.29 -0.02 -3.82", "Ti 1.81 -1.59 -3.88", "Ti -2.71 -3.14 -3.89", "Si 0.93 0.97 -3.84"]}, "run_times": ["the ground state of a slab in VASP, in PBEsol and then RPBE and then r²SCAN (99 atoms): 2,100 s on 16 vCPUs (AMD EPYC).", "a core hole of a slab in VASP, in PBEsol and then RPBE and then r²SCAN, 5 runs (99 atoms): 2,073 to 3,523 s each on 16 vCPUs (AMD EPYC, Intel Xeon)."]}